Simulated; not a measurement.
{"reaction": "BiH2(SiH3) → BiH2 + SiH3", "what": "Loss of SiH3 from dihydrido(silyl)bismuth as a radical, in the gas", "ligands": {"SiH3": "silyl"}, "about": "Each species is calculated as one uncharged molecule in vacuum, in its lowest form found, whatever its form in a real solid, liquid or vapour. Molecules are chosen to fill series, and some have never been made.", "series": ["Loss of SiH3 from MH2(SiH3) as a radical, in the gas", "Loss of X from BiH2X as a radical, in the gas", "Loss of SiH3 from Bi(SiH3)Z2 as a radical, in the gas"], "method": {"program": "The DFT code, in Gaussian basis sets, with all electrons and scalar relativity (X2C).", "structures": "Shapes, conformers and spins were searched with the learned potential OrbMol-v2. The lowest few of each spin were then relaxed in PBE0-D3(BJ), which also gave the harmonic vibrations. That used x2c-TZVPPall on C and H, and the energies' basis on other atoms.", "energies": "Single points on those structures, each with a search for lower electronic states, in x2c-TZVPPall (quadruple zeta from K on) with added diffuse functions, and with no counterpoise correction. Open shells are unrestricted, and so is a singlet where that lowers it. Each species has the spin that is lowest in ωB97M-V, which is the main method. ωB97M(2) is a double hybrid.", "CCSD(T)": "On restricted Hartree–Fock orbitals, in x2c-TZVPPall, plus MP2's change on going to x2c-QZVPPall with added diffuse functions. Hf to Hg instead have cc-pwCVTZ-PP and cc-pwCVQZ-PP, with core potentials. The valence is correlated, with any shells just under it, and the rest is frozen. It isn't extrapolated to a complete basis.", "thermal_terms": "An ideal gas at 1 bar, of rigid rotors with PBE0-D3(BJ)'s unscaled harmonic vibrations. The entropy of modes under about 100 cm⁻¹ is damped by Grimme's formula. Only one conformer counts, so entropies and free energies of floppy molecules are rough. All the methods share these terms, and the spin–orbit shift.", "charges_and_bond_orders": "Intrinsic charges and spin populations come from the DFT code's own form of intrinsic atomic orbitals, and bond orders are Wiberg–Mayer indices in similar orbitals.", "spin_orbit_coupling": "Its shift is that of self-consistent two-component PBE0, in a triple-zeta basis with spin–orbit core potentials on heavy atoms. A light degenerate radical has its first-order lowering instead, and a free F, Cl or Br atom has its hydride's shift plus that lowering (an atom's from the DFT code's built-in PBE atom)."}, "check_against_measurements": "This reaction counts as unchecked, as the check had too few cases like it. On 36 measured main-group bond enthalpies (nearly all to H, halogens or alkyls, and none of them to Ga or In), ωB97M-V is off by a mean of 10 kJ/mol (3.1%), and passes the marks that were set beforehand.", "check_of_the_search": "Of 139 random reactions that were searched again, with 2.5 times the effort and other random starts, 0 of 263 species and 2 of 32 saddles came out over 4 kJ/mol lower. The largest fall in a barrier was 41 kJ/mol (13%). The reaction enthalpies moved by a mean of 0.1 kJ/mol (0.04%). That leaves out 1 whose repeat hadn't ended.", "products_less_reactants": {"enthalpy_at_298_K_kJ_per_mol": {"ωB97M-V": 218.0, "PBE0-D3(BJ)": 216.9, "r²SCAN-D4": 203.5, "ωB97M(2)": 220.7, "CCSD(T)": 215.9}, "agreement": "The 5 values agree on its sign. They span 17 kJ/mol, or 8% of ωB97M-V's.", "its_parts_kJ_per_mol": {"ωB97M-V electronic energy": 235.3, "spin–orbit shift": -7.2, "PBE0-D3(BJ) zero-point energy": -14.4, "heating to 298 K": 4.3}, "PBE0-D3(BJ)_entropy_at_298_K_J_per_mol_K": 144, "ωB97M-V_Gibbs_energy_at_1_bar_kJ_per_mol": {"298 K": 175, "500 K": 146, "700 K": 118}, "D3(BJ)_dispersion's_part_of_PBE0's_value_kJ_per_mol": 6.9}, "the_broken_bond_in_PBE0-D3(BJ)": {"ligand": "SiH3", "distances_Å": {"Bi–Si": 2.657}, "bond_order": 1.01, "relaxed_force_constant_N_per_m": 125, "ligand's_intrinsic_charge_e": -0.01, "ligand's_Bader_charge_e": 0.01, "electronic_energy_to_part_the_unrelaxed_fragments_kJ_per_mol": 235, "their_relaxation_afterwards_kJ_per_mol": {"the rest": 0, "the ligand": -1}}, "ceilings_on_the_rate": {"method": "A rough ceiling, as no path was searched: the equilibrium constant, times the rate at which the two products would rejoin if every collision of hard spheres 5 Å across did so, and at most kT/h. A barrier to rejoining, a change of spin or the need to line up makes the real rate lower, perhaps by powers of ten. It's the forward rate alone, in the high-pressure limit, so a small molecule at a reactor's pressure can be far slower, and a surface far faster. The rates aren't checked against measurements, and an error of 10 kJ/mol changes one 8-fold at 300 °C. The methods share their entropies, whose error can be tenfold too, and isn't in the spread.", "200 °C": {"log10_of_the_rate_per_s": {"ωB97M-V": -6.7, "PBE0-D3(BJ)": -6.5, "r²SCAN-D4": -5.1, "ωB97M(2)": -6.9, "CCSD(T)": -6.4}, "spread_across_methods_in_powers_of_ten": 1.9, "in_ωB97M-V": {"set_by": "the products' parting", "ΔH_kJ_per_mol": 217, "log10_of_the_prefactor_of_exp(−ΔH/RT)_per_s": 17.3}}, "300 °C": {"log10_of_the_rate_per_s": {"ωB97M-V": -2.5, "PBE0-D3(BJ)": -2.4, "r²SCAN-D4": -1.2, "ωB97M(2)": -2.8, "CCSD(T)": -2.3}, "spread_across_methods_in_powers_of_ten": 1.6, "in_ωB97M-V": {"set_by": "the products' parting", "ΔH_kJ_per_mol": 216, "log10_of_the_prefactor_of_exp(−ΔH/RT)_per_s": 17.1}}, "400 °C": {"log10_of_the_rate_per_s": {"ωB97M-V": 0.4, "PBE0-D3(BJ)": 0.5, "r²SCAN-D4": 1.5, "ωB97M(2)": 0.2, "CCSD(T)": 0.5}, "spread_across_methods_in_powers_of_ten": 1.3, "in_ωB97M-V": {"set_by": "the products' parting", "ΔH_kJ_per_mol": 214, "log10_of_the_prefactor_of_exp(−ΔH/RT)_per_s": 17.0}}}, "species": [{"species": "BiH2(SiH3)", "name": "dihydrido(silyl)bismuth", "formula": "H5BiSi", "spin": "singlet", "starts_relaxed": {"by the learned potential": 24, "by DFT, until clearly higher": 3}, "in_PBE0-D3(BJ)": {"bonds_to_the_centre": [{"ligand": "H", "count": 2, "distances_Å": {"Bi–H": 1.786}, "bond_order": 0.98, "relaxed_force_constant_N_per_m": 197, "ligand's_intrinsic_charge_e": -0.09}, {"ligand": "SiH3", "count": 1, "distances_Å": {"Bi–Si": 2.657}, "bond_order": 1.01, "relaxed_force_constant_N_per_m": 125, "ligand's_intrinsic_charge_e": -0.01}], "angles_degrees": {"H–Bi–H": [90], "H–Bi–Si": [90]}, "centre's_charge_e": {"intrinsic": 0.19, "Bader": 0.54}, "dipole_moment_D": 0.87, "highest_filled_level_eV": -7.28, "orbital_gap_eV": 6.6, "zero_point_energy_kJ_per_mol": 96.3, "entropy_at_298_K_J_per_mol_K": 315, "strongest_harmonic_infrared_bands_[cm⁻¹,km/mol]": [[852, 363], [1827, 379], [2203, 89], [2217, 91], [2228, 78]], "atoms_Å": "Bi 0.000 0.000 0.000; H -0.308 -1.719 0.370; H -1.694 0.204 -0.528; Si -0.711 0.645 2.477; H -0.925 2.115 2.555; H 0.392 0.286 3.407; H -1.951 -0.045 2.911"}}, {"species": "BiH2", "name": "bismuth dihydride", "formula": "H2Bi", "spin": "doublet", "⟨S²⟩_in_ωB97M-V": 0.753, "starts_relaxed": {"by the learned potential": 8, "by DFT, until clearly higher": 3}, "in_PBE0-D3(BJ)": {"bonds_to_the_centre": [{"ligand": "H", "count": 2, "distances_Å": {"Bi–H": 1.788}, "bond_order": 0.99, "relaxed_force_constant_N_per_m": 197, "ligand's_intrinsic_charge_e": -0.09}], "angles_degrees": {"H–Bi–H": [90]}, "centre's_charge_e": {"intrinsic": 0.19, "Bader": 0.57}, "centre's_intrinsic_spin_population": 1.06, "dipole_moment_D": 0.89, "highest_filled_level_eV": -6.08, "orbital_gap_eV": 3.09, "zero_point_energy_kJ_per_mol": 26.5, "entropy_at_298_K_J_per_mol_K": 243, "strongest_harmonic_infrared_bands_[cm⁻¹,km/mol]": [[773, 23], [1827, 461]], "atoms_Å": "Bi 0.000 0.000 0.000; H -1.733 -0.134 -0.418; H 0.311 -1.560 -0.816"}}, {"species": "SiH3", "name": "silyl radical", "formula": "H3Si", "smiles": "[SiH3]", "spin": "doublet", "⟨S²⟩_in_ωB97M-V": 0.751}], "run_times": ["search over shapes, conformers and spins, with the learned potential OrbMol-v2, 3 runs (3 to 7 atoms): 11 to 29 s each on 4 vCPUs (AMD EPYC).", "PBE0-D3(BJ) relaxations and vibrations, in the DFT code, 3 runs (3 to 7 atoms): 9 to 192 s each on 4 vCPUs (AMD EPYC).", "single points in four functionals, with PBE0's charges and bond orders, in the DFT code, 3 runs (3 to 7 atoms): 11 to 65 s each on 4 vCPUs (AMD EPYC).", "PBE0 single points without and with spin–orbit coupling, in the DFT code, 3 runs (3 to 7 atoms): 4 to 5 s each on 4 vCPUs (AMD EPYC).", "CCSD(T) in a triple-zeta basis, and MP2 in a quadruple-zeta one, in the DFT code (7 atoms): 11 s on 8 vCPUs (AMD EPYC).", "CCSD(T) in a triple-zeta basis, and MP2 in a quadruple-zeta one, in the DFT code, 2 runs (3 to 4 atoms): 4 to 8 s each on 4 vCPUs (AMD EPYC).", "PBE0-D3(BJ) single points of the two unrelaxed fragments, in the DFT code (3 atoms): 4 s on 4 vCPUs (AMD EPYC)."]}